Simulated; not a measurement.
{"formula": "SrGeBr4", "space_group": "C2", "property": "relaxed structure and formation energy", "method": {"name": "r²SCAN+rVV10", "program": "dft", "known_error": "On layered crystals in our tests, it missed measured formation enthalpies by 0.08 eV per atom and volumes by 1.9% on average. Its competing phases and elements may have used any of our builds. Put on one zero, their energies agreed within 0.13 meV per atom in nine of ten, but about one magnetic run in fifty ended in another state."}, "notes": ["A learned potential took the relaxation's first steps, and DFT finished it. No distortion of lower symmetry was looked for, except any that an order of spins or orbitals brings, so the crystal may be unstable against one.", "The hull is built from a list of measured and predicted phases of these elements, in the same method. Most of those were relaxed by a learned potential and then loosely by DFT, which in a few left the potential's cell as it was.", "A label such as Br1 counts that element's sites, in the structure's order.", "Our list of phases has no other structure of this formula, so none was compared.", "The gap of a halide in r²SCAN+rVV10 is typically 25 to 35% too narrow, by our tests."], "structure": {"cell": {"a": 12.368, "b": 4.48, "c": 7.396, "beta": 101.54}, "sites": [["Sr", "2a", 0, 0, 0], ["Ge", "2b", 0, 0.4571, 0.5], ["Br", "4c", 0.1297, 0.497, 0.8631], ["Br", "4c", 0.128, 0.0738, 0.3967]], "relaxed_in": "r²SCAN+rVV10", "before_relaxation": {"source": "a calculated one from the Alexandria database", "space_group": "C2", "cell": {"a": 13.783, "b": 4.539, "c": 7.492, "beta": 101.53}, "sites": [["Sr", "2a", 0, 0, 0], ["Ge", "2b", 0, 0.4493, 0.5], ["Br", "4c", 0.1162, 0.4963, 0.8624], ["Br", "4c", 0.1167, 0.0637, 0.3961]]}}, "values": {"formation_energy_eV_per_atom": -1.454, "energy_above_hull_meV_per_atom": 39, "cohesive_energy_eV_per_atom": 3.44, "band_gap_eV": 3.25, "gap_is_direct": false, "least_direct_gap_eV": 3.74, "density_g_per_cm3": 3.97, "volume_Å3_per_atom": 33.45, "magnetic_order": "none", "dimensions_of_bonding": 2, "is_polar": true, "nearest_neighbours_Å": {"Ge–Br": 2.55, "Sr–Br": 3.03}, "neighbours": {"Sr": "6 Br (2 at 3.03, 2 at 3.05 and 2 at 3.06 Å) [SrBr₆ octahedron, angles 79 to 101°]", "Ge": "4 Br (2 at 2.55 and 2 at 2.84 Å) [GeBr₄, with angles of 92, 93, 96 and 173°; 2 more Br at 3.35 Å]", "Br1": "1 Ge at 2.84 Å and 2 Sr at 3.03 and 3.05 Å", "Br2": "1 Ge at 2.55 Å and 1 Sr at 3.06 Å"}, "lowest_mixture_of_other_formulas": [{"formula": "GeBr2", "space_group": "P2_1/c", "share_of_atoms": 0.5, "formation_energy_eV_per_atom": -0.563, "structure_is_from": "the Materials Project"}, {"formula": "SrBr2", "space_group": "P4/n", "share_of_atoms": 0.5, "formation_energy_eV_per_atom": -2.424, "structure_is_from": "the Materials Project"}], "energy_above_that_mixture_meV_per_atom": 39}, "notes_on_the_results": {"notes": ["Through its 6 Br, Sr shares edges with 2 Sr and 2 Ge, and corners with 2 Ge. Through its 4 Br, Ge shares edges with 2 Sr, and corners with 2 Sr.", "The strongest bonds, judged by their lengths, form layers, and the shortest contact between those is Br–Br at 3.82 Å.", "The formation energy is relative to fcc Sr (ferromagnetic in r²SCAN+rVV10, unlike the real metal; the moments lower that metal by about 8 meV per Sr atom), diamond Ge and solid Br₂.", "No moments survive from a start with parallel spins.", "The band gap is indirect, from the zone-boundary point k = (0.5, 0.5, 0) to a point near k = (0.36, 0, −0.02). The least direct gap lies at a point near k = (0.69, 0, 0.11). Here k is in the reciprocal axes of the conventional cell."]}, "run_times": {"relaxation_and_ground_state": ["The learned potential PET-MAD, first guess at the structure, which DFT may not use (6 atoms): 12 s on 4 vCPUs (AMD EPYC).", "r²SCAN+rVV10 single point (6 atoms, 45 k-points, spin-polarised): 10 s on 4 vCPUs (AMD EPYC).", "r²SCAN+rVV10 relaxation (6 atoms, 45 k-points, 9 steps): 22 s on 4 vCPUs (AMD EPYC).", "r²SCAN+rVV10 relaxation (6 atoms, 200 k-points, 3 steps): 10 s on 16 vCPUs (AMD EPYC).", "r²SCAN+rVV10 single point with band energies, 3 runs (6 atoms, 50 k-points): from 8 s (bands at 10 k-points) to 17 s (bands at 106 k-points) on 4 vCPUs, summing to 38 s.", "Together these used 8.1 vCPU-minutes."]}}